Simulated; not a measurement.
{"subject": "A step of wet etching: the Si–O bond of Si(OH)F₂–OSiH₃, attacked in water by F⁻, with 3 further water molecules", "context": "The cluster is a free molecule that stands for one site of SiO₂, with no lattice to hold it. The etchant is met in ammonium fluoride and buffered HF. Clusters and etchants are crossed systematically, so this needn't be a workable etch, and one step's rate isn't a film's etch rate.", "cluster_smiles": "O[Si:1](F)(F)[O:2][SiH3]", "etchant_smiles": "[F-:3]", "numbered_atoms": "1 is the centre, 2 leaves it, and 3 or an atom like it attacks. Protons on N, O, S and halogens are free to move, so the names are of the starting forms.", "total_charge": -1, "method": {"search": "A learned potential (OrbMol-v2), with a correction for the solvent that we fitted to DFT, searched at random for the complexes, intermediates and saddles, with protons passing directly or by way of the other molecules. It kept only paths on which the named etchant breaks the named bond, though a water may bind the centre too, and which leave the cluster's other bonds whole. So an attack by another of the molecules, on another bond or on a capping group may be faster. Most of that search ran on a quicker network that we taught to copy the potential, which then refined the lowest. All structures are closed shells, so no path by way of radicals, or of the solid's own electrons and holes, was searched.", "structures_and_vibrations": "B3LYP-D4 in PySCF, in a C-PCM continuum of water with SMD's radii (but at least 2 Å for metals), then converged the lowest candidates, followed each saddle downhill to both its ends by relaxations in short steps, and gave the vibrations, by differences of its forces. Its basis is def2-SVP on H to F, and def2-TZVP on heavier atoms without the main groups' f functions, with diffuse functions on N, chalcogens and halogens. Every structure, vibration and energy here is from DFT or beyond. ", "energies": "Final energies are single points by PySCF, in the def2-TZVPD basis with density fitting, in SMD's continuum of water at 25 °C, with SMD18's radii for Br and I and at least 2 Å for each metal. Elements past Kr have def2's scalar-relativistic core potentials, and there is no other relativity, no spin–orbit coupling and no counterpoise correction. The second continuum is C-PCM, with 1.2 times the van der Waals radii (1.32 Å for H, and at least 2.4 Å for metals) and no surface tensions. The values in a vacuum are on the same structures. There most ions with two or more negative charges don't bind their last electrons, which only the basis holds in. CCSD(T) is a composite estimate of its basis limit in a vacuum, with ωB97M-V's solvation energy added: Hartree–Fock in quadruple zeta, MP2's correlation extrapolated from triple and quadruple zeta (both by PySCF), and Psi4's DLPNO-CCSD(T) less its local MP2 in triple zeta, with its normal cut-offs, but for a tight one on pairs and looser ones on triples. The bases are jun-cc-pV(n+d)Z for H, B to F and Al to Cl, cc-pwCVnZ for the d block, and aug-cc-pwCVnZ less its highest diffuse shell for the heavier p block, with core potentials from Cu on. The d block's outer cores and the heavier p block's d shells are correlated, and other cores are frozen. On 14 small reactions of ours, the local approximation was 0.014 eV (0.6% of their mean size) from canonical CCSD(T) on average, and at most 0.04 eV (3%), and bound every complex a little too weakly.", "charges_and_bond_orders": "Charges, Wiberg's bond orders (both in intrinsic atomic orbitals) and frontier levels are ωB97M-V's in SMD. Atoms are numbered by their lines in that point's own structure, and angles are in degrees.", "free_energies": "A free energy adds to each method's energy the zero-point and thermal terms of a rigid rotor and harmonic oscillator, with Grimme's free-rotor entropy for soft modes, at 1 mol/L. Each state is the lowest arrangement that was found for it, with no symmetry number or entropy of conformers, so values are for one bond. Changes of conformer and of hydrogen bonds, the moves of protons away from an intermediate's centre or within the reactants' and products' complexes, and a metal's uptake of water are all taken to be fast.", "barriers_and_rates": "The barrier is the largest rise in free energy along the path, from the separate reactants, their complex, or any intermediate that is reached before that rise's top. B3LYP-D4, with estimated thermal terms, judges which minima off the path are so reached. But where such a minimum seemed deep enough to raise the barrier, and its way in lay within about 30 kJ/mol of that top, ωB97M-V at 25 °C settles it for all methods. Every method's barrier is along the path that is lowest by ωB97M-V, which needn't be its own lowest. Rates are Eyring's, with no tunnelling or recrossing. The continuum is that of pure water at 25 °C at every temperature, which is a rough stand-in for a hot or concentrated bath, and its own entropy is counted in the energy. Bringing molecules together costs a gas's entropy here, so a barrier from the separate reactants probably grows too fast with temperature, by roughly 15 kJ/mol in 100 K, and these rates give no reliable activation energy."}, "known_errors": "These calculations missed their check against measurements, in every method. On 31 measured rates of molecules in water, ωB97M-V's barriers are 13 kJ/mol (17%) off on average, which is over a hundredfold in rate. It orders 49 of 53 clearly different pairs of molecules' rates rightly, but its differences are about as far off as the measured ones are large. Against 19 etch rates of Si, Ge and their compounds, each taken as one site's barrier, it's 27 kJ/mol (30%) off, and orders only 16 of 21 clear pairs rightly, so it doesn't predict selectivities. Its 22 activation energies are 30 kJ/mol (51%) too low on average. No molecule tested an oxidation, fluoride's attack on Si, or any bond of Si or Ge but Si–O, and nothing tested HfO₂, ZrO₂, a low-k film or any III–V compound but AlN. For Si–O bonds, ωB97M-V's barriers are 13 kJ/mol (19%) too high on average for four methylsiloxanes with H₃O⁺ and OH⁻, but 30 (30%) too low against six etch rates of silica. In our own tests, three new searches in place of the one, with an earlier and less thorough way of following them up, moved 102 barriers by 4 kJ/mol (6%) on average, 13 of them by over 10, and by at most 26. Converging and vibrating the structures again in a triple-zeta basis on every atom moved 21 smaller cases' barriers by 1.2 kJ/mol (1.4%) on average, and by at most 4. The forces leave out the grid's response. Adding it, on a finer grid, moved 34 structures' free energies by 0.3 kJ/mol on average (0.4% of a typical barrier), and by at most 3.", "separate_reactants": {"about": "The zero of every level is the cluster alone at 1 mol/L, and the etchant together with its waters at 1 mol/L, each in the continuum.", "cluster": {"centre": "Si2", "centre's_charge": 2.09, "centre's_neighbours": [{"atoms": "Si2–O5", "group": "O(Si), which leaves", "length_ang": 1.585, "bond_order": 0.78, "charge": -1.02, "hydrogen_bonds_accepted": 0}, {"atoms": "Si2–O1", "group": "OH", "length_ang": 1.609, "bond_order": 0.79, "charge": -0.91, "hydrogen_bonds_accepted": 0, "angle_from_the_leaving_atom": 111}, {"atoms": "Si2–F3", "group": "F", "length_ang": 1.598, "bond_order": 0.64, "charge": -0.58, "hydrogen_bonds_accepted": 0, "angle_from_the_leaving_atom": 110}, {"atoms": "Si2–F4", "group": "F", "length_ang": 1.598, "bond_order": 0.64, "charge": -0.58, "hydrogen_bonds_accepted": 0, "angle_from_the_leaving_atom": 110}], "highest_filled_eV": -11.554, "lowest_empty_eV": 0.622, "imaginary_modes_counted_as_real_per_cm": ["61i"]}, "etchant_with_its_waters": {"molecules": "F⁻ + 3 H₂O", "highest_filled_eV": -11.043, "imaginary_modes_counted_as_real_per_cm": ["44i"]}}, "mechanism": "associative: the centre takes a new group, and the bond breaks afterwards", "lowest_path_found": [{"point": "the reactants' complex", "molecules": "Si₂H₄O₂F₂ + F⁻ + 3 H₂O", "free_energy_at_25_C_kJ_per_mol": {"ωB97M-V": 11.1, "PBE0-D3(BJ)": 8.4, "r²SCAN-D4": 3.0, "LC-ωPBE-D3(BJ)": 14.2, "CCSD(T)": 15.4, "ωB97M-V in C-PCM": 8.4}, "energy_without_thermal_terms_by_ωB97M-V_kJ_per_mol": -56.4, "centre": "Si2", "centre's_charge": 2.05, "centre's_neighbours": [{"atoms": "Si2–O5", "group": "O(Si), which leaves", "length_ang": 1.6, "bond_order": 0.75, "charge": -1.02, "hydrogen_bonds_accepted": 0}, {"atoms": "Si2–O1", "group": "OH", "length_ang": 1.588, "bond_order": 0.87, "charge": -0.96, "hydrogen_bonds_accepted": 0, "angle_from_the_leaving_atom": 116}, {"atoms": "Si2–F3", "group": "F", "length_ang": 1.604, "bond_order": 0.63, "charge": -0.58, "hydrogen_bonds_accepted": 0, "angle_from_the_leaving_atom": 109}, {"atoms": "Si2–F4", "group": "F", "length_ang": 1.606, "bond_order": 0.62, "charge": -0.58, "hydrogen_bonds_accepted": 0, "angle_from_the_leaving_atom": 108}]}, {"point": "held point 1", "what": "No lower saddle was found for this part, in which Si2–F7 forms. In its place this is the structure relaxed with Si2–F7 held apart, from which DFT falls to the bonded side when it's let go.", "force_left_on_that_bond_eV_per_ang": 0.02, "free_energy_at_25_C_kJ_per_mol": {"ωB97M-V": 31.3, "PBE0-D3(BJ)": 29.4, "r²SCAN-D4": 20.5, "LC-ωPBE-D3(BJ)": 37.2, "CCSD(T)": 37.9, "ωB97M-V in C-PCM": 24.6}, "energy_without_thermal_terms_by_ωB97M-V_kJ_per_mol": -43.4, "centre": "Si2", "centre's_charge": 2.05, "centre's_neighbours": [{"atoms": "Si2–O5", "group": "O(Si), which leaves", "length_ang": 1.596, "bond_order": 0.76, "charge": -1.02, "hydrogen_bonds_accepted": 0}, {"atoms": "Si2–O1", "group": "OH", "length_ang": 1.596, "bond_order": 0.85, "charge": -0.95, "hydrogen_bonds_accepted": 0, "angle_from_the_leaving_atom": 118}, {"atoms": "Si2–F3", "group": "F", "length_ang": 1.604, "bond_order": 0.63, "charge": -0.59, "hydrogen_bonds_accepted": 0, "angle_from_the_leaving_atom": 107}, {"atoms": "Si2–F4", "group": "F", "length_ang": 1.607, "bond_order": 0.62, "charge": -0.58, "hydrogen_bonds_accepted": 0, "angle_from_the_leaving_atom": 109}, {"atoms": "Si2–F7", "group": "F", "length_ang": 3.279, "bond_order": 0, "charge": -0.71, "hydrogen_bonds_accepted": 2, "angle_from_the_leaving_atom": 65}]}, {"point": "intermediate 1", "what": "an adduct", "molecules": "Si₂H₄O₂F₃⁻ + 3 H₂O", "free_energy_at_25_C_kJ_per_mol": {"ωB97M-V": -15.6, "PBE0-D3(BJ)": -9.1, "r²SCAN-D4": -17.4, "LC-ωPBE-D3(BJ)": -7.0, "CCSD(T)": -11.7, "ωB97M-V in C-PCM": -21.0}, "energy_without_thermal_terms_by_ωB97M-V_kJ_per_mol": -89.5, "centre": "Si2", "centre's_charge": 1.99, "centre's_neighbours": [{"atoms": "Si2–O5", "group": "O(Si), which leaves", "length_ang": 1.681, "bond_order": 0.64, "charge": -1.01, "hydrogen_bonds_accepted": 1}, {"atoms": "Si2–O1", "group": "OH", "length_ang": 1.653, "bond_order": 0.75, "charge": -0.95, "hydrogen_bonds_accepted": 0, "angle_from_the_leaving_atom": 121}, {"atoms": "Si2–F3", "group": "F", "length_ang": 1.706, "bond_order": 0.5, "charge": -0.66, "hydrogen_bonds_accepted": 0, "angle_from_the_leaving_atom": 90}, {"atoms": "Si2–F4", "group": "F", "length_ang": 1.649, "bond_order": 0.58, "charge": -0.61, "hydrogen_bonds_accepted": 0, "angle_from_the_leaving_atom": 118}, {"atoms": "Si2–F7", "group": "F", "length_ang": 1.717, "bond_order": 0.48, "charge": -0.65, "hydrogen_bonds_accepted": 0, "angle_from_the_leaving_atom": 90}], "imaginary_modes_counted_as_real_per_cm": ["9i"]}, {"point": "saddle 1", "what": "Between the two ends of its descents, Si2–O9 forms.", "unstable_mode_per_cm": "69i", "that_mode_mostly_changes": ["Si2–O9"], "free_energy_at_25_C_kJ_per_mol": {"ωB97M-V": 11.7, "PBE0-D3(BJ)": 21.8, "r²SCAN-D4": 10.3, "LC-ωPBE-D3(BJ)": 22.5, "CCSD(T)": 18.2, "ωB97M-V in C-PCM": 5.2}, "energy_without_thermal_terms_by_ωB97M-V_kJ_per_mol": -61.4, "centre": "Si2", "centre's_charge": 1.98, "centre's_neighbours": [{"atoms": "Si2–O5", "group": "O(Si), which leaves", "length_ang": 1.668, "bond_order": 0.64, "charge": -1.03, "hydrogen_bonds_accepted": 0}, {"atoms": "Si2–O1", "group": "OH", "length_ang": 1.71, "bond_order": 0.63, "charge": -0.88, "hydrogen_bonds_accepted": 1, "angle_from_the_leaving_atom": 105}, {"atoms": "Si2–F3", "group": "F", "length_ang": 1.694, "bond_order": 0.52, "charge": -0.64, "hydrogen_bonds_accepted": 0, "angle_from_the_leaving_atom": 99}, {"atoms": "Si2–F4", "group": "F", "length_ang": 1.683, "bond_order": 0.53, "charge": -0.64, "hydrogen_bonds_accepted": 0, "angle_from_the_leaving_atom": 99}, {"atoms": "Si2–F7", "group": "F", "length_ang": 1.671, "bond_order": 0.56, "charge": -0.62, "hydrogen_bonds_accepted": 0, "angle_from_the_leaving_atom": 101}, {"atoms": "Si2–O9", "group": "OH₂", "length_ang": 2.787, "bond_order": 0.09, "charge": -0.8, "hydrogen_bonds_accepted": 0, "angle_from_the_leaving_atom": 174}]}, {"point": "intermediate 2", "what": "an adduct", "molecules": "Si₂H₆O₃F₃⁻ + 2 H₂O", "free_energy_at_25_C_kJ_per_mol": {"ωB97M-V": 11.4, "PBE0-D3(BJ)": 23.0, "r²SCAN-D4": 9.0, "LC-ωPBE-D3(BJ)": 20.5, "CCSD(T)": 22.9, "ωB97M-V in C-PCM": 5.9}, "energy_without_thermal_terms_by_ωB97M-V_kJ_per_mol": -72.5, "centre": "Si2", "centre's_charge": 1.94, "centre's_neighbours": [{"atoms": "Si2–O5", "group": "O(Si), which leaves", "length_ang": 1.716, "bond_order": 0.58, "charge": -1.04, "hydrogen_bonds_accepted": 0}, {"atoms": "Si2–O1", "group": "OH₂", "length_ang": 2.011, "bond_order": 0.32, "charge": -0.7, "hydrogen_bonds_accepted": 0, "angle_from_the_leaving_atom": 87}, {"atoms": "Si2–F3", "group": "F", "length_ang": 1.691, "bond_order": 0.52, "charge": -0.65, "hydrogen_bonds_accepted": 0, "angle_from_the_leaving_atom": 97}, {"atoms": "Si2–F4", "group": "F", "length_ang": 1.71, "bond_order": 0.5, "charge": -0.65, "hydrogen_bonds_accepted": 0, "angle_from_the_leaving_atom": 171}, {"atoms": "Si2–F7", "group": "F", "length_ang": 1.713, "bond_order": 0.5, "charge": -0.64, "hydrogen_bonds_accepted": 0, "angle_from_the_leaving_atom": 91}, {"atoms": "Si2–O9", "group": "OH", "length_ang": 1.744, "bond_order": 0.58, "charge": -0.9, "hydrogen_bonds_accepted": 1, "angle_from_the_leaving_atom": 89}]}, {"point": "saddle 2", "what": "Between the two ends of its descents, H16 moves from O10 to O5 and H20 moves from O1 to O10.", "unstable_mode_per_cm": "540i", "that_mode_mostly_changes": ["O5–H16", "O10–H16"], "free_energy_at_25_C_kJ_per_mol": {"ωB97M-V": 53.4, "PBE0-D3(BJ)": 58.1, "r²SCAN-D4": 40.5, "LC-ωPBE-D3(BJ)": 58.4, "CCSD(T)": 69.7, "ωB97M-V in C-PCM": 48.1}, "energy_without_thermal_terms_by_ωB97M-V_kJ_per_mol": -29.0, "centre": "Si2", "centre's_charge": 1.92, "centre's_neighbours": [{"atoms": "Si2–O5", "group": "O(Si), which leaves", "length_ang": 1.852, "bond_order": 0.43, "charge": -0.93, "hydrogen_bonds_accepted": 1}, {"atoms": "Si2–O1", "group": "OH", "length_ang": 1.781, "bond_order": 0.54, "charge": -0.9, "hydrogen_bonds_accepted": 1, "angle_from_the_leaving_atom": 90}, {"atoms": "Si2–F3", "group": "F", "length_ang": 1.724, "bond_order": 0.48, "charge": -0.64, "hydrogen_bonds_accepted": 0, "angle_from_the_leaving_atom": 87}, {"atoms": "Si2–F4", "group": "F", "length_ang": 1.71, "bond_order": 0.51, "charge": -0.65, "hydrogen_bonds_accepted": 0, "angle_from_the_leaving_atom": 177}, {"atoms": "Si2–F7", "group": "F", "length_ang": 1.718, "bond_order": 0.5, "charge": -0.65, "hydrogen_bonds_accepted": 0, "angle_from_the_leaving_atom": 90}, {"atoms": "Si2–O9", "group": "OH", "length_ang": 1.759, "bond_order": 0.55, "charge": -0.9, "hydrogen_bonds_accepted": 1, "angle_from_the_leaving_atom": 88}], "other_changing_bonds": [{"atoms": "O1–H20", "length_ang": 1.618, "bond_order": 0.16}, {"atoms": "O5–H16", "length_ang": 1.264, "bond_order": 0.36}, {"atoms": "O10–H16", "length_ang": 1.161, "bond_order": 0.47}]}, {"point": "intermediate 3", "what": "an adduct", "molecules": "Si₂H₆O₃F₃⁻ + 2 H₂O", "free_energy_at_25_C_kJ_per_mol": {"ωB97M-V": 32.1, "PBE0-D3(BJ)": 43.0, "r²SCAN-D4": 30.3, "LC-ωPBE-D3(BJ)": 40.6, "CCSD(T)": 45.0, "ωB97M-V in C-PCM": 26.3}, "energy_without_thermal_terms_by_ωB97M-V_kJ_per_mol": -52.9, "centre": "Si2", "centre's_charge": 1.94, "centre's_neighbours": [{"atoms": "Si2–O5", "group": "OH(Si), which leaves", "length_ang": 2.022, "bond_order": 0.3, "charge": -0.84, "hydrogen_bonds_accepted": 0}, {"atoms": "Si2–O1", "group": "OH", "length_ang": 1.734, "bond_order": 0.58, "charge": -0.94, "hydrogen_bonds_accepted": 0, "angle_from_the_leaving_atom": 85}, {"atoms": "Si2–F3", "group": "F", "length_ang": 1.711, "bond_order": 0.51, "charge": -0.65, "hydrogen_bonds_accepted": 0, "angle_from_the_leaving_atom": 85}, {"atoms": "Si2–F4", "group": "F", "length_ang": 1.691, "bond_order": 0.51, "charge": -0.65, "hydrogen_bonds_accepted": 0, "angle_from_the_leaving_atom": 85}, {"atoms": "Si2–F7", "group": "F", "length_ang": 1.692, "bond_order": 0.52, "charge": -0.65, "hydrogen_bonds_accepted": 0, "angle_from_the_leaving_atom": 176}, {"atoms": "Si2–O9", "group": "OH", "length_ang": 1.744, "bond_order": 0.57, "charge": -0.9, "hydrogen_bonds_accepted": 1, "angle_from_the_leaving_atom": 89}]}, {"point": "saddle 3", "what": "Between the two ends of its descents, Si2–O5 breaks.", "unstable_mode_per_cm": "78i", "that_mode_mostly_changes": ["Si2–O5"], "free_energy_at_25_C_kJ_per_mol": {"ωB97M-V": 33.1, "PBE0-D3(BJ)": 44.2, "r²SCAN-D4": 31.9, "LC-ωPBE-D3(BJ)": 43.9, "CCSD(T)": 44.4, "ωB97M-V in C-PCM": 26.9}, "energy_without_thermal_terms_by_ωB97M-V_kJ_per_mol": -49.0, "centre": "Si2", "centre's_charge": 1.96, "centre's_neighbours": [{"atoms": "Si2–O5", "group": "OH(Si), which leaves", "length_ang": 2.345, "bond_order": 0.17, "charge": -0.87, "hydrogen_bonds_accepted": 0}, {"atoms": "Si2–O1", "group": "OH", "length_ang": 1.712, "bond_order": 0.64, "charge": -0.92, "hydrogen_bonds_accepted": 0, "angle_from_the_leaving_atom": 81}, {"atoms": "Si2–F3", "group": "F", "length_ang": 1.693, "bond_order": 0.51, "charge": -0.65, "hydrogen_bonds_accepted": 0, "angle_from_the_leaving_atom": 84}, {"atoms": "Si2–F4", "group": "F", "length_ang": 1.694, "bond_order": 0.51, "charge": -0.65, "hydrogen_bonds_accepted": 0, "angle_from_the_leaving_atom": 85}, {"atoms": "Si2–F7", "group": "F", "length_ang": 1.669, "bond_order": 0.54, "charge": -0.64, "hydrogen_bonds_accepted": 0, "angle_from_the_leaving_atom": 180}, {"atoms": "Si2–O9", "group": "OH", "length_ang": 1.721, "bond_order": 0.62, "charge": -0.88, "hydrogen_bonds_accepted": 1, "angle_from_the_leaving_atom": 82}]}, {"point": "the products' complex", "molecules": "SiH₂O₂F₃⁻ + SiH₄O + 2 H₂O", "free_energy_at_25_C_kJ_per_mol": {"ωB97M-V": -7.4, "PBE0-D3(BJ)": -3.7, "r²SCAN-D4": -11.5, "LC-ωPBE-D3(BJ)": -0.2, "CCSD(T)": -3.1, "ωB97M-V in C-PCM": -12.8}, "energy_without_thermal_terms_by_ωB97M-V_kJ_per_mol": -82.2, "centre": "Si2", "centre's_charge": 1.99, "centre's_neighbours": [{"atoms": "Si2–O5", "group": "OH(Si), which leaves", "length_ang": 3.718, "bond_order": 0, "charge": -0.91, "hydrogen_bonds_accepted": 1}, {"atoms": "Si2–O1", "group": "OH", "length_ang": 1.671, "bond_order": 0.71, "charge": -0.93, "hydrogen_bonds_accepted": 0}, {"atoms": "Si2–F3", "group": "F", "length_ang": 1.716, "bond_order": 0.49, "charge": -0.65, "hydrogen_bonds_accepted": 0}, {"atoms": "Si2–F4", "group": "F", "length_ang": 1.647, "bond_order": 0.58, "charge": -0.61, "hydrogen_bonds_accepted": 0}, {"atoms": "Si2–F7", "group": "F", "length_ang": 1.703, "bond_order": 0.5, "charge": -0.66, "hydrogen_bonds_accepted": 0}, {"atoms": "Si2–O9", "group": "OH", "length_ang": 1.67, "bond_order": 0.68, "charge": -0.89, "hydrogen_bonds_accepted": 1}]}], "barrier": {"at_25_C_kJ_per_mol": {"ωB97M-V": 69.1, "PBE0-D3(BJ)": 67.2, "r²SCAN-D4": 57.9, "LC-ωPBE-D3(BJ)": 65.4, "CCSD(T)": 81.4, "ωB97M-V in C-PCM": 69.2}, "range_over_the_methods_kJ_per_mol": 23.5, "that_range_as_percent_of_ωB97M-V's_barrier": 34, "by_ωB97M-V_it_runs": "from intermediate 1 to saddle 2", "its_parts_by_ωB97M-V_kJ_per_mol": {"energy_in_a_vacuum": 55.2, "the_continuum": 5.4, "zero_point_energy": -4.4, "thermal_enthalpy": -8.0, "minus_T_times_entropy": 21.0}, "the_same_rise_by_the_structures'_B3LYP-D4_kJ_per_mol": 69.0}, "rates": [{"celsius": 25, "barrier_by_ωB97M-V_kJ_per_mol": 69.1, "log10_of_the_rate_per_second_with_1_mol_per_L_of_etchant": {"ωB97M-V": 0.7, "PBE0-D3(BJ)": 1.0, "r²SCAN-D4": 2.7, "LC-ωPBE-D3(BJ)": 1.3, "CCSD(T)": -1.5, "ωB97M-V in C-PCM": 0.7}, "log10_of_the_dilute_rate_constant_from_the_separate_reactants_by_ωB97M-V_L_per_mol_s": 3.4}, {"celsius": 80, "barrier_by_ωB97M-V_kJ_per_mol": 72.3, "log10_of_the_rate_per_second_with_1_mol_per_L_of_etchant": {"ωB97M-V": 2.2, "PBE0-D3(BJ)": 2.2, "r²SCAN-D4": 3.8, "LC-ωPBE-D3(BJ)": 2.2, "CCSD(T)": 0.3, "ωB97M-V in C-PCM": 2.2}}], "another_path": {"mechanism": "associative: the centre takes a new group, and the bond breaks afterwards", "points": ["the reactants' complex", "held point 1", "intermediate 1", "saddle 1", "intermediate 2", {"point": "saddle 4", "what": "Between the two ends of its descents, Si2–O5 breaks, H11 moves from O1 to O10, H15 moves from O8 to O5 and H18 moves from O10 to O8.", "unstable_mode_per_cm": "618i", "that_mode_mostly_changes": ["O10–H18", "O8–H18"], "free_energy_at_25_C_kJ_per_mol": {"ωB97M-V": 57.1, "PBE0-D3(BJ)": 60.5, "r²SCAN-D4": 41.2, "LC-ωPBE-D3(BJ)": 60.3, "CCSD(T)": 76.5, "ωB97M-V in C-PCM": 61.1}, "energy_without_thermal_terms_by_ωB97M-V_kJ_per_mol": -18.8, "centre": "Si2", "centre's_charge": 1.92, "centre's_neighbours": [{"atoms": "Si2–O5", "group": "O(Si), which leaves", "length_ang": 1.838, "bond_order": 0.45, "charge": -0.98, "hydrogen_bonds_accepted": 1}, {"atoms": "Si2–O1", "group": "OH", "length_ang": 1.8, "bond_order": 0.52, "charge": -0.86, "hydrogen_bonds_accepted": 1, "angle_from_the_leaving_atom": 89}, {"atoms": "Si2–F3", "group": "F", "length_ang": 1.697, "bond_order": 0.49, "charge": -0.66, "hydrogen_bonds_accepted": 0, "angle_from_the_leaving_atom": 89}, {"atoms": "Si2–F4", "group": "F", "length_ang": 1.727, "bond_order": 0.49, "charge": -0.67, "hydrogen_bonds_accepted": 0, "angle_from_the_leaving_atom": 178}, {"atoms": "Si2–F7", "group": "F", "length_ang": 1.733, "bond_order": 0.47, "charge": -0.65, "hydrogen_bonds_accepted": 0, "angle_from_the_leaving_atom": 89}, {"atoms": "Si2–O9", "group": "OH", "length_ang": 1.749, "bond_order": 0.59, "charge": -0.97, "hydrogen_bonds_accepted": 0, "angle_from_the_leaving_atom": 91}], "other_changing_bonds": [{"atoms": "O1–H11", "length_ang": 1.459, "bond_order": 0.23}, {"atoms": "O5–H15", "length_ang": 1.461, "bond_order": 0.22}, {"atoms": "O8–H15", "length_ang": 1.052, "bond_order": 0.61}, {"atoms": "O8–H18", "length_ang": 1.162, "bond_order": 0.47}, {"atoms": "O10–H11", "length_ang": 1.053, "bond_order": 0.61}, {"atoms": "O10–H18", "length_ang": 1.264, "bond_order": 0.37}]}, "the products' complex"], "barrier_at_25_C_kJ_per_mol": {"ωB97M-V": 72.8, "PBE0-D3(BJ)": 69.6, "r²SCAN-D4": 58.6, "LC-ωPBE-D3(BJ)": 67.3, "CCSD(T)": 88.2, "ωB97M-V in C-PCM": 82.1}}, "other_minima": [{"point": "intermediate 4", "what": "an adduct", "molecules": "Si₂H₅O₃F₂⁻ + HF + 2 H₂O", "free_energy_at_25_C_kJ_per_mol": {"ωB97M-V": 11.8, "PBE0-D3(BJ)": 13.9, "r²SCAN-D4": 7.8, "LC-ωPBE-D3(BJ)": 15.3, "CCSD(T)": 18.9, "ωB97M-V in C-PCM": 3.3}, "energy_without_thermal_terms_by_ωB97M-V_kJ_per_mol": -67.1, "centre": "Si2", "centre's_charge": 1.95, "centre's_neighbours": [{"atoms": "Si2–O5", "group": "O(Si), which leaves", "length_ang": 1.685, "bond_order": 0.63, "charge": -1.01, "hydrogen_bonds_accepted": 1}, {"atoms": "Si2–O1", "group": "OH", "length_ang": 1.672, "bond_order": 0.72, "charge": -0.92, "hydrogen_bonds_accepted": 0, "angle_from_the_leaving_atom": 120}, {"atoms": "Si2–F3", "group": "F", "length_ang": 1.726, "bond_order": 0.47, "charge": -0.65, "hydrogen_bonds_accepted": 0, "angle_from_the_leaving_atom": 91}, {"atoms": "Si2–F4", "group": "F", "length_ang": 1.708, "bond_order": 0.49, "charge": -0.66, "hydrogen_bonds_accepted": 0, "angle_from_the_leaving_atom": 90}, {"atoms": "Si2–O9", "group": "OH", "length_ang": 1.685, "bond_order": 0.67, "charge": -0.89, "hydrogen_bonds_accepted": 1, "angle_from_the_leaving_atom": 117}]}], "net_reaction": {"about": "That bond's reaction with the neutral reagent, between separate molecules in the continuum with no explicit water, each at 1 mol/L but for water, which is pure. Against eight measured equilibria, ωB97M-V's net reactions are 28 kJ/mol (109%) too favourable for the four in which HF replaces a borate's OH, and 6 (47%) off on average for the rest. Against the NBS tables (Wagman et al., J. Phys. Chem. Ref. Data 11, Suppl. 2, 1982), ωB97M-V in SMD hydrates a lone HF 14 kJ/mol (43%) too weakly, and a water 4 kJ/mol (16%) too strongly, which by itself makes the side with HF too high.", "smiles": "F + O[Si](F)(F)O[SiH3] >> O[SiH3] + O[Si](F)(F)F", "free_energy_at_25_C_kJ_per_mol": {"ωB97M-V": -18.7, "PBE0-D3(BJ)": -17.5, "r²SCAN-D4": -22.7, "LC-ωPBE-D3(BJ)": -14.8, "CCSD(T)": -18.5, "ωB97M-V in C-PCM": -15.3}, "energy_without_thermal_terms_by_ωB97M-V_kJ_per_mol": -12.4}, "other_saddles_or_held_points": {"about": "These are the structures' own B3LYP-D4 energies, with no thermal terms, above the reactants' complex. None is on the paths above.", "list": [{"between": ["the reactants' complex", "intermediate 4"], "is_a_saddle": true, "energy_kJ_per_mol": 30.6, "changing_bonds_ang": ["Si–O 2.28", "F–H 1.47", "O–H 1.02"]}, {"between": ["the products' complex", "intermediate 1"], "is_a_saddle": true, "energy_kJ_per_mol": 65.7, "changing_bonds_ang": ["Si–O 2.97"]}, {"between": ["intermediate 4", "an adduct"], "is_a_saddle": true, "energy_kJ_per_mol": 67.4, "changing_bonds_ang": ["Si–F 2.07", "F–H 1.19", "O–H 1.16"]}]}, "starts_in_the_search": 9342, "series": ["Si–OSiH₃, with OH or F on the centre, in which what changes is the number of F groups on the centre", "Si(OH)F₂–OSiH₃ with each etchant"], "structures_ang": {"the separate cluster": ["O -1.799 0.250 1.042", "Si -0.204 0.268 1.256", "F 0.288 1.692 1.790", "F 0.234 -0.749 2.408", "O 0.548 -0.094 -0.092", "Si 0.784 -0.392 -1.704", "H -2.414 0.453 1.764", "H -0.520 -0.711 -2.328", "H 1.712 -1.537 -1.819", "H 1.371 0.819 -2.318"], "the reactants' complex": ["O -2.127 -0.891 -0.410", "Si -1.723 -0.210 0.966", "F -3.067 -0.005 1.817", "F -0.834 -1.179 1.888", "O -0.970 1.197 0.849", "Si 0.024 2.386 1.426", "F -0.484 -1.424 -2.130", "O 2.193 -0.211 0.211", "O 0.967 0.766 -2.139", "O 1.108 -2.728 -0.482", "H -1.438 -1.113 -1.158", "H -0.824 3.503 1.902", "H 0.838 1.859 2.544", "H 0.890 2.845 0.320", "H 1.868 -1.130 0.087", "H 1.815 0.257 -0.565", "H 0.359 1.509 -2.008", "H 0.384 -0.037 -2.188", "H 0.493 -2.299 -1.133", "H 0.528 -3.096 0.201"], "held point 1": ["O 0.625 1.641 0.974", "Si -0.797 1.132 1.487", "F -1.180 2.042 2.751", "F -0.714 -0.343 2.118", "O -2.024 1.200 0.469", "Si -2.690 0.994 -1.034", "F -0.493 -0.804 -1.142", "O 3.179 -1.406 -0.183", "O 0.706 -2.444 0.394", "O 1.561 0.657 -1.201", "H 0.746 0.065 -1.296", "H -3.195 -0.381 -1.213", "H -1.762 1.415 -2.102", "H -3.857 1.915 -1.051", "H 0.439 -2.186 1.289", "H 3.629 -1.163 0.640", "H 2.331 -1.835 0.105", "H 0.190 -1.819 -0.208", "H 1.044 1.287 0.108", "H 2.262 0.033 -0.906"], "intermediate 1": ["O -1.541 -1.104 -1.069", "Si -1.307 0.532 -1.042", "F -1.414 0.612 0.658", "F -2.586 1.570 -1.132", "O 0.236 1.196 -0.966", "Si 1.278 1.675 -2.160", "F -1.242 0.552 -2.758", "O -1.555 -2.470 1.324", "O 1.484 0.819 1.503", "O 0.665 -1.539 2.629", "H 0.464 -1.325 3.553", "H 0.700 2.767 -2.979", "H 2.485 2.184 -1.464", "H 1.673 0.546 -3.033", "H -0.751 -2.156 1.812", "H -1.402 -3.414 1.168", "H 1.002 0.966 0.657", "H 2.422 0.822 1.260", "H -1.578 -1.549 -0.189", "H 0.969 -0.684 2.230"], "saddle 1": ["O -0.353 -0.473 0.705", "Si -1.005 0.832 -0.187", "F -2.540 0.128 -0.052", "F 0.564 1.156 -0.704", "O -1.188 2.071 0.915", "Si -0.784 2.287 2.486", "F -1.549 1.570 -1.584", "O 1.873 -1.744 -2.269", "O -0.822 -1.077 -2.209", "O 2.154 -1.382 0.422", "H -1.020 -1.082 1.049", "H 0.681 2.152 2.694", "H -1.475 1.306 3.362", "H -1.200 3.655 2.880", "H 2.010 -2.676 -2.497", "H 2.052 -1.686 -1.296", "H 0.133 -1.314 -2.285", "H -0.984 -0.467 -2.943", "H 2.227 -2.199 0.937", "H 1.226 -1.057 0.576"], "intermediate 2": ["O -1.635 0.072 0.396", "Si -0.629 0.936 -1.116", "F 0.100 1.774 -2.391", "F -2.146 0.880 -1.905", "O 0.761 0.858 -0.113", "Si 1.337 1.825 1.062", "F -1.119 2.407 -0.388", "O 1.149 -2.465 -0.421", "O -0.241 -0.643 -1.746", "O -0.188 -1.654 1.785", "H -2.442 -0.372 0.094", "H 2.594 1.217 1.575", "H 1.666 3.192 0.574", "H 0.401 1.962 2.210", "H 2.078 -2.192 -0.432", "H 0.367 -2.041 1.057", "H -0.912 -0.980 -2.354", "H -0.693 -2.397 2.149", "H -1.114 -0.604 0.928", "H 0.665 -1.776 -0.965"], "saddle 2": ["O -0.635 1.699 0.958", "Si -0.859 -0.051 1.199", "F -0.956 -1.753 1.459", "F -2.386 0.160 1.940", "O 0.779 -0.380 0.400", "Si 1.530 -1.849 0.265", "F -0.080 0.087 2.724", "O -0.556 0.815 -2.620", "O -1.593 -0.195 -0.393", "O 1.186 1.644 -0.819", "H -0.343 2.123 1.778", "H 1.828 -2.441 1.589", "H 2.815 -1.579 -0.431", "H 0.756 -2.812 -0.554", "H -0.251 0.086 -3.180", "H 1.147 0.610 -0.294", "H -2.539 0.003 -0.356", "H 0.670 1.457 -1.660", "H -0.987 0.380 -1.824", "H 0.474 1.997 -0.182"], "intermediate 3": ["O -1.417 -1.420 1.288", "Si 0.003 -0.466 1.575", "F 0.930 -1.878 1.843", "F 1.431 0.440 1.552", "O 0.400 -0.780 -0.383", "Si -0.665 -1.599 -1.390", "F -0.223 -0.258 3.239", "O 0.190 2.837 -0.452", "O -0.864 0.978 1.124", "O 1.830 1.030 -1.587", "H -1.316 -2.330 1.598", "H -0.780 -3.011 -0.977", "H -1.985 -0.941 -1.472", "H -0.029 -1.541 -2.731", "H -0.505 3.147 -1.052", "H 1.304 1.798 -1.234", "H -1.804 0.809 0.976", "H -0.252 2.156 0.137", "H 2.725 1.144 -1.233", "H 1.026 -0.113 -0.821"], "saddle 3": ["O 0.154 2.177 1.339", "Si -0.258 0.540 1.626", "F 1.263 0.340 2.342", "F -1.626 0.681 0.637", "O 0.917 0.296 -0.389", "Si 1.656 1.608 -1.092", "F -1.089 0.725 3.061", "O 0.066 -1.612 -2.052", "O -0.407 -1.168 1.474", "O -1.763 -2.597 -0.308", "H -0.555 2.653 0.887", "H 2.698 2.136 -0.187", "H 0.698 2.678 -1.461", "H 2.304 1.131 -2.344", "H 0.593 -0.426 -1.001", "H -2.656 -2.232 -0.398", "H 0.352 -1.646 1.835", "H -0.347 -1.221 -2.837", "H -1.323 -2.049 0.402", "H -0.678 -2.014 -1.534"], "the products' complex": ["O -0.241 -2.733 -0.514", "Si -1.264 -1.542 -1.084", "F -0.140 -1.104 -2.304", "F -2.351 -1.924 -2.261", "O 1.091 1.240 -0.346", "Si 2.436 0.571 -1.037", "F -2.411 -1.987 0.094", "O -2.076 0.812 1.937", "O -1.228 0.035 -0.534", "O 0.504 1.718 2.308", "H 0.556 2.670 2.484", "H 2.571 -0.867 -0.694", "H 2.426 0.716 -2.514", "H 3.592 1.317 -0.485", "H 0.204 0.790 -0.494", "H 0.815 1.612 1.378", "H -1.667 0.217 0.334", "H -1.175 1.147 2.172", "H 0.601 -2.771 -0.990", "H -2.242 0.082 2.553"], "saddle 4": ["O -1.484 -0.915 0.100", "Si -0.909 0.326 -1.071", "F 0.049 -0.873 -1.794", "F -2.257 -0.063 -2.078", "O 0.484 0.716 0.064", "Si 0.568 1.983 1.100", "F -1.859 1.518 -0.245", "O 2.002 -1.217 0.551", "O -0.337 1.505 -2.230", "O 0.109 -2.665 0.934", "H -0.607 -1.974 0.588", "H 0.385 3.295 0.427", "H -0.406 1.888 2.219", "H 1.931 1.965 1.698", "H 1.430 -0.373 0.293", "H 0.079 -3.425 0.331", "H -0.879 2.303 -2.210", "H 1.168 -2.005 0.731", "H -1.977 -0.514 0.828", "H 2.511 -1.474 -0.235"], "intermediate 4": ["O -0.403 2.942 1.356", "Si -0.542 1.384 0.763", "F -1.702 1.970 -0.373", "F 0.582 0.796 1.907", "O 0.460 0.873 -0.491", "Si 0.351 1.084 -2.128", "F 1.743 -2.898 -1.883", "O 1.552 -1.612 0.169", "O -1.659 0.271 1.356", "O -0.614 -2.251 1.694", "H 0.227 3.015 2.086", "H 1.584 0.494 -2.703", "H -0.822 0.378 -2.697", "H 0.292 2.521 -2.487", "H 1.288 -0.686 -0.036", "H -1.212 -2.890 1.277", "H -2.511 0.294 0.897", "H 0.801 -1.951 0.725", "H -1.065 -1.376 1.601", "H 1.650 -2.358 -1.033"]}, "run_times": ["search by a learned potential (OrbMol-v2) plus a model of solvation, 2 runs (10 to 20 atoms): 170 to 1,104 s each on 16 vCPUs (Intel Xeon).", "convergence of saddles, with the descents to their ends, by B3LYP-D4 in C-PCM water, in PySCF, 10 runs (20 atoms): 194 to 647 s each on 8 vCPUs (AMD EPYC).", "relaxation of the lowest candidates by B3LYP-D4 in C-PCM water, in PySCF, 6 runs (20 atoms): 160 to 339 s each on 8 vCPUs (AMD EPYC).", "vibrations by B3LYP-D4 in C-PCM water, in PySCF, 11 runs (20 atoms): 262 to 527 s each on 16 vCPUs (AMD EPYC).", "search by a learned potential (OrbMol-v2) plus a model of solvation, 4 runs (2 to 10 atoms): 11 to 237 s each on 4 vCPUs (AMD EPYC, Intel Xeon).", "relaxation of the lowest candidates by B3LYP-D4 in C-PCM water, in PySCF, 5 runs (2 to 10 atoms): 12 to 294 s each on 4 vCPUs (AMD EPYC, Intel Xeon).", "vibrations by B3LYP-D4 in C-PCM water, in PySCF, 5 runs (2 to 10 atoms): 7 to 150 s each on 4 vCPUs (AMD EPYC, Intel Xeon).", "def2-TZVPD single points in PySCF, in four functionals in SMD water, and in ωB97M-V also in C-PCM and a vacuum, 16 runs (2 to 20 atoms): 11 to 433 s each on 4 vCPUs (AMD EPYC, Intel Xeon)."]}